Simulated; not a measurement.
{"material": "amorphous SiO₂/largely crystalline HfO₂ with an oxide layer of Ga, at 3.6×10¹⁴ cations/cm²", "family": "thinner and thicker dipole layers between amorphous silica and largely crystalline hafnia", "design": {"dopant": "Ga", "codopant": null, "share": 50, "cations": 4}, "added_cations_1e14_per_cm2": {"Ga": 3.63}, "method": "Learned potentials made this structure. NEP89 quenched the two films, and PET-MAD relaxed them, and then, with every mass set to 25 u, melted the middle of the stack at 5000 K, held it at 3200 K for 4.5 ps, cooled it to 1400 K in 9 ps and then to 100 K, and relaxed it. r²SCAN at 500 eV (PAW, Γ point, dipole correction) then relaxed it for up to 12 steps, towards 0.12 eV/Å. Atoms tagged 0 stayed where the potentials put them, and those tagged 2 moved as one body. The undoped stacks' and crystalline oxides' values were calculated beforehand in the DFT code, with the same PAW files. A threshold shift is the vacuum step of a blank, which is the same stack with a layer of HfO₂, less this stack's. The blank's layer has as many cations as this one. What HSE06 adds to the blank is taken from a blank with eight. No cell was tested for whether bonds still join the silica to the hafnia.", "check_against_measurements": "At this dose the method failed its check. With La, Al and Y, mean shifts from the blank were 0.165 V off, where predicting no shift gives 0.166, though the three came out in the measured order. From the stack with no layer, which wasn't the check's zero, they were 0.05 V off. The measured values were interpolated or scaled from other doses, and the other elements and quantities are unchecked at this one. No measured shift was compared for Ga.", "limits": "There is no silicon channel, gate metal or fixed charge, and the layer was put at the interface by hand. The potentials have no explicit long-range electrostatics. PET-MAD's energies favour large dipoles more than r²SCAN's do, so it probably exaggerates differences between layers. The slab's free faces can set its gap. The melt's height is fixed by an assumed volume for each oxide, which the added thickness mostly repeats.", "note": "This is one small glass. Its step scatters from glass to glass by 0.6 to 1.2 V, depending on the layer, so only the mean of many is a prediction. A state's shares are as the DFT code divides it among the atoms, and another division would give other shares.", "zero_of_the_shifts": "The blank only adds HfO₂ to HfO₂, which should shift nothing, yet its vacuum step lies 0.21 ± 0.05 V from that of the stack with no layer, for an unknown cause. So the zero of these shifts is unsure by about that much, and those from the blank were mostly more negative than the measured ones.", "threshold_shift_of_all_cells_V": {"mean": 0.1, "standard_error": 0.074, "cells": 126, "mean_from_the_stack_with_no_layer": 0.311}, "r2SCAN": {"vacuum_step_hafnia_less_silica_eV": -1.333, "slab_gap_eV": 3.372, "highest_filled_state_shares": {"Si": 0.0, "O": 0.94, "Hf": 0.06, "Ga": 0.0}, "lowest_empty_state_shares": {"Si": 0.02, "O": 0.42, "Hf": 0.11, "Ga": 0.45}, "threshold_shift_V": 0.172, "largest_force_left_eV_per_angstrom": 0.119, "dopants": {"Ga": {"effective_coordination_number": 3.82, "oxygen_bond_angstrom": 1.851, "share_of_its_oxygens_on_Si": 0.64, "share_of_its_oxygens_on_Hf": 0.36}}, "Si_O_Si_bridges": 43, "oxygens_on_one_Si": 11, "O_O_bonds": 0}, "structure_from_the_learned_potentials": {"cell_angstrom": [10.5, 10.5, 28.0], "elements": "Si Si O O Si O O Si O Si Si Si O O O O Si Si O O O O Si O O O O O Si O Si O O O O O Si O Si O Si O O O O O O O O O Si O Si Si Si Si O Si O O O O O Si Si O O O O O O Si O Hf O Hf O O O O O O O O O Hf O Hf Hf O O O O O O Hf Hf O Hf Hf O O O O O O Hf Hf O Hf Hf Hf O O Hf O Hf O O Hf O Hf O O Hf Hf O Hf O O O O O O Hf O O O O Hf O Hf O O Ga O O O O O Ga Ga O Ga", "tags": "0110000100011010001011010101101001010110101110000001011100011110110101012221211111212112122112121111211222211121222122222222121122211122112211111111111111", "positions_angstrom": [[4.136, 7.156, 6.53], [6.7, 8.362, 12.667], [7.746, 3.073, 11.503], [8.192, 3.64, 8.848], [0.783, 10.255, 6.182], [3.46, 0.611, 9.214], [5.888, 6.121, 8.749], [1.475, 6.866, 11.577], [10.328, 5.417, 8.127], [1.398, 2.364, 6.676], [1.23, 7.497, 6.101], [4.851, 6.038, 12.043], [7.74, 7.647, 11.614], [1.045, 3.868, 6.252], [2.736, 2.747, 10.443], [9.166, 0.664, 9.047], [3.33, 0.616, 7.607], [4.938, 7.411, 9.146], [2.461, 8.014, 11.999], [4.761, 0.127, 7.068], [8.314, 9.184, 16.511], [4.246, 2.919, 16.274], [5.347, 4.935, 7.727], [3.142, 0.384, 11.823], [4.253, 4.158, 8.636], [5.668, 7.167, 13.222], [7.31, 9.97, 7.283], [1.371, 6.508, 10.024], [9.014, 6.876, 11.059], [4.71, 5.647, 6.411], [8.708, 3.736, 10.383], [0.608, 2.029, 8.057], [0.932, 1.259, 5.547], [1.037, 0.747, 10.321], [3.703, 7.352, 8.089], [3.802, 5.025, 11.18], [5.804, 9.42, 7.352], [5.305, 2.934, 10.741], [8.197, 5.329, 15.427], [8.168, 1.87, 6.902], [10.45, 1.575, 9.467], [9.794, 10.191, 6.778], [9.297, 5.302, 16.716], [5.742, 9.48, 12.062], [1.537, 5.423, 12.356], [0.265, 6.257, 5.658], [1.03, 7.616, 7.731], [5.348, 8.243, 6.283], [2.071, 10.156, 7.2], [5.714, 8.797, 8.855], [7.937, 3.423, 7.275], [5.803, 2.731, 13.379], [8.584, 0.428, 7.526], [2.621, 1.108, 10.504], [4.001, 3.741, 10.204], [2.389, 5.01, 13.68], [6.418, 3.913, 7.098], [10.377, 4.962, 6.565], [2.784, 7.264, 5.673], [4.787, 7.238, 10.795], [10.334, 7.16, 12.118], [10.063, 2.857, 10.381], [7.633, 8.828, 13.928], [0.256, 6.779, 8.896], [6.239, 3.41, 11.984], [8.94, 5.284, 10.85], [2.973, 2.084, 6.977], [9.508, 7.5, 9.639], [0.846, 8.879, 5.331], [8.986, 5.178, 14.039], [8.918, 4.305, 6.32], [8.359, 8.214, 15.252], [3.572, 0.363, 22.605], [10.191, 7.361, 21.141], [6.058, 2.112, 20.841], [8.48, 5.766, 18.65], [6.055, 5.61, 20.848], [4.914, 7.352, 19.048], [7.432, 10.428, 18.648], [9.946, 4.184, 19.05], [6.038, 2.089, 17.83], [2.718, 3.406, 13.798], [0.806, 9.109, 20.849], [10.036, 0.359, 19.007], [0.804, 5.612, 20.855], [1.091, 7.342, 17.256], [0.424, 9.264, 17.303], [2.278, 2.112, 22.233], [4.602, 7.294, 15.221], [8.82, 3.86, 22.61], [8.781, 2.116, 20.646], [7.292, 4.162, 18.522], [3.442, 1.019, 14.513], [3.534, 2.118, 20.649], [10.04, 7.239, 18.806], [10.191, 3.861, 21.138], [3.839, 1.861, 18.301], [3.94, 8.917, 14.112], [0.432, 3.848, 17.362], [7.914, 1.923, 18.647], [6.056, 9.11, 20.846], [1.36, 5.583, 14.801], [7.466, 6.824, 15.552], [3.532, 9.109, 20.653], [3.569, 3.861, 22.608], [8.778, 5.61, 20.653], [2.277, 5.61, 22.238], [5.857, 9.02, 18.357], [1.691, 2.428, 18.19], [9.064, 9.111, 18.414], [2.277, 9.11, 22.236], [0.631, 0.864, 17.261], [8.82, 0.364, 22.6], [8.818, 7.361, 22.611], [7.526, 9.109, 22.234], [2.306, 7.501, 18.674], [10.194, 0.361, 21.133], [6.379, 3.86, 22.659], [3.529, 5.61, 20.651], [7.528, 2.112, 22.23], [3.568, 7.36, 22.606], [4.944, 0.362, 21.135], [6.381, 0.363, 22.659], [1.129, 3.859, 22.665], [3.524, 5.937, 18.543], [7.526, 5.61, 22.236], [6.139, 5.035, 12.102], [5.748, 4.008, 17.15], [1.131, 0.362, 22.659], [1.128, 7.363, 22.669], [6.378, 7.362, 22.662], [4.766, 0.2, 19.022], [7.496, 7.606, 18.557], [2.658, 7.779, 15.944], [4.94, 3.861, 21.134], [8.78, 9.107, 20.651], [4.379, 3.95, 18.838], [4.656, 5.822, 16.741], [0.806, 2.113, 20.846], [4.941, 7.359, 21.135], [5.142, 8.762, 16.512], [2.864, 9.815, 15.579], [1.768, 5.311, 17.525], [0.731, 2.61, 15.768], [10.387, 6.314, 13.936], [9.376, 2.137, 17.342], [7.027, 4.276, 15.657], [3.833, 5.812, 13.606], [9.912, 7.704, 15.048], [1.098, 0.163, 15.148], [3.899, 9.297, 12.278], [1.783, 1.856, 14.552], [2.786, 0.407, 17.256], [4.431, 2.553, 14.474]]}, "structure_after_r2SCAN": {"cell_angstrom": [10.5, 10.5, 28.0], "elements": "Si Si O O Si O O Si O Si Si Si O O O O Si Si O O O O Si O O O O O Si O Si O O O O O Si O Si O Si O O O O O O O O O Si O Si Si Si Si O Si O O O O O Si Si O O O O O O Si O Hf O Hf O O O O O O O O O Hf O Hf Hf O O O O O O Hf Hf O Hf Hf O O O O O O Hf Hf O Hf Hf Hf O O Hf O Hf O O Hf O Hf O O Hf Hf O Hf O O O O O O Hf O O O O Hf O Hf O O Ga O O O O O Ga Ga O Ga", "tags": "0110000100011010001011010101101001010110101110000001011100011110110101012221211111212112122112121111211222211121222122222222121122211122112211111111111111", "positions_angstrom": [[4.136, 7.156, 6.53], [6.681, 8.421, 12.526], [7.744, 3.13, 11.482], [8.192, 3.64, 8.848], [0.783, 10.255, 6.182], [3.46, 0.611, 9.214], [5.888, 6.121, 8.749], [1.437, 6.99, 11.534], [10.328, 5.417, 8.127], [1.398, 2.364, 6.676], [1.23, 7.497, 6.101], [4.817, 6.075, 12.022], [7.667, 7.626, 11.485], [1.045, 3.868, 6.252], [2.703, 2.781, 10.392], [9.166, 0.664, 9.047], [3.33, 0.616, 7.607], [4.938, 7.411, 9.146], [2.418, 8.138, 11.949], [4.761, 0.127, 7.068], [8.308, 9.417, 16.285], [4.144, 3.112, 16.151], [5.347, 4.935, 7.727], [3.135, 0.479, 11.805], [4.253, 4.158, 8.636], [5.654, 7.252, 13.152], [7.31, 9.97, 7.283], [1.383, 6.56, 10.004], [8.99, 6.908, 10.994], [4.71, 5.647, 6.411], [8.727, 3.76, 10.37], [0.608, 2.029, 8.057], [0.932, 1.259, 5.547], [1.032, 0.742, 10.299], [3.703, 7.352, 8.089], [3.779, 5.038, 11.171], [5.804, 9.42, 7.352], [5.288, 2.957, 10.739], [8.107, 5.52, 15.239], [8.168, 1.87, 6.902], [10.444, 1.578, 9.461], [9.794, 10.191, 6.778], [9.215, 5.468, 16.508], [5.724, 9.528, 11.902], [1.491, 5.552, 12.31], [0.265, 6.257, 5.658], [1.03, 7.616, 7.731], [5.348, 8.243, 6.283], [2.071, 10.156, 7.2], [5.714, 8.797, 8.855], [7.937, 3.423, 7.275], [5.829, 2.758, 13.352], [8.584, 0.428, 7.526], [2.602, 1.149, 10.47], [3.986, 3.759, 10.197], [2.355, 5.101, 13.605], [6.418, 3.913, 7.098], [10.377, 4.962, 6.565], [2.784, 7.264, 5.673], [4.727, 7.252, 10.773], [10.295, 7.271, 12.042], [10.07, 2.862, 10.382], [7.671, 8.946, 13.713], [0.256, 6.779, 8.896], [6.238, 3.454, 11.962], [8.985, 5.31, 10.808], [2.973, 2.084, 6.977], [9.492, 7.522, 9.576], [0.846, 8.879, 5.331], [8.908, 5.364, 13.859], [8.918, 4.305, 6.32], [8.365, 8.39, 15.075], [3.484, 0.603, 22.386], [10.104, 7.601, 20.923], [5.97, 2.352, 20.623], [8.411, 5.998, 18.437], [5.968, 5.85, 20.63], [4.855, 7.569, 18.845], [7.375, 10.65, 18.428], [9.885, 4.408, 18.824], [6.024, 2.294, 17.601], [2.706, 3.506, 13.647], [0.719, 9.349, 20.63], [9.935, 0.618, 18.779], [0.716, 5.852, 20.636], [1.031, 7.558, 17.089], [0.389, 9.481, 17.115], [2.191, 2.352, 22.015], [4.598, 7.473, 15.099], [8.733, 4.1, 22.391], [8.693, 2.356, 20.427], [7.223, 4.399, 18.334], [3.43, 1.147, 14.41], [3.446, 2.358, 20.431], [9.975, 7.465, 18.601], [10.104, 4.101, 20.92], [3.722, 2.085, 18.092], [3.945, 9.072, 13.991], [0.367, 4.062, 17.124], [7.883, 2.134, 18.421], [5.969, 9.35, 20.627], [1.295, 5.604, 14.739], [7.431, 7.034, 15.41], [3.445, 9.349, 20.434], [3.482, 4.101, 22.389], [8.691, 5.85, 20.434], [2.19, 5.85, 22.019], [5.782, 9.257, 18.196], [1.616, 2.644, 17.993], [9.004, 9.343, 18.196], [2.19, 9.35, 22.018], [0.565, 1.082, 17.026], [8.733, 0.604, 22.381], [8.731, 7.601, 22.393], [7.439, 9.349, 22.015], [2.268, 7.748, 18.477], [10.107, 0.601, 20.914], [6.291, 4.1, 22.44], [3.441, 5.85, 20.433], [7.441, 2.352, 22.011], [3.481, 7.6, 22.388], [4.857, 0.602, 20.916], [6.294, 0.603, 22.44], [1.041, 4.099, 22.446], [3.452, 6.156, 18.35], [7.439, 5.85, 22.018], [6.108, 5.076, 12.09], [5.687, 4.199, 16.991], [1.044, 0.602, 22.441], [1.041, 7.603, 22.45], [6.291, 7.602, 22.443], [4.691, 0.44, 18.8], [7.444, 7.845, 18.342], [2.597, 7.925, 15.754], [4.853, 4.101, 20.915], [8.693, 9.347, 20.432], [4.326, 4.17, 18.662], [4.602, 6.008, 16.583], [0.719, 2.353, 20.627], [4.854, 7.599, 20.917], [5.077, 8.967, 16.364], [2.79, 9.958, 15.419], [1.688, 5.534, 17.391], [0.724, 2.769, 15.567], [10.37, 6.418, 13.852], [9.323, 2.378, 17.098], [6.909, 4.499, 15.453], [3.79, 5.922, 13.533], [9.914, 7.836, 14.937], [1.035, 0.31, 14.924], [3.896, 9.382, 12.171], [1.75, 1.968, 14.348], [2.695, 0.604, 17.062], [4.408, 2.662, 14.384]]}, "run_times": ["melt and quench of 2 cells with the learned potential PET-MAD, 64 runs (154 atoms): 1,950 to 4,652 s each on 4 vCPUs (AMD EPYC, Intel Xeon).", "r²SCAN relaxation, 128 runs (154 atoms): 86 to 663 s each on 16 vCPUs (AMD EPYC, Intel Xeon).", "HSE06 single point, 4 runs (154 atoms): 330 to 685 s each on 16 vCPUs (AMD EPYC, Intel Xeon)."]}